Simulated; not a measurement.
{"formula": "Zr3Au2", "space_group": "P4/mmm", "property": "electric field gradients and quadrupole couplings", "method": {"name": "r²SCAN", "program": "dft", "known_error": "These runs use the DFT code's usual PAW data, as the ground state did."}, "notes": ["The gradients are for atoms at rest. Vzz is the tensor's principal value of largest size. A coupling is the size of eQVzz/h, for the isotope's tabulated quadrupole moment Q (Stone, IAEA, INDC(NDS)-0833, 2021). A site's number counts its element's sites in the structure's order.", "Spin–orbit coupling is left out, which can move the gradients at and beside Au. In our tests it moved some heavy elements' by next to nothing, and Bi's in Bi₂Se₃ by over half.", "The gradients are those of the magnetic state, whose order, uneven filling of the orbitals or slight distortion can give a site a gradient or an asymmetry that the structure's symmetry forbids. Where it makes a site's atoms differ, the largest is given. An NQR line leaves out the hyperfine field of that order, which would split it."], "caution": "Some of these results are doubtful; see the notes after them.", "structure": {"cell": {"a": 3.182, "c": 20.202}, "sites": [["Zr", "1a", 0, 0, 0], ["Zr", "1d", 0.5, 0.5, 0.5], ["Zr", "2g", 0, 0, 0.1945], ["Zr", "2g", 0, 0, 0.3895], ["Au", "2h", 0.5, 0.5, 0.0978], ["Au", "2h", 0.5, 0.5, 0.2931]], "relaxed_in": "r²SCAN", "starting_structure": "a calculated one from the Alexandria database"}, "values": {"sites": {"Zr1": {"Vzz_1e21_V_per_m2": 2.44, "asymmetry": 0.0, "isotope": "91Zr", "quadrupole_coupling_size_MHz": 10.4, "highest_NQR_line_MHz": 3.12}, "Zr2": {"Vzz_1e21_V_per_m2": -1.12, "asymmetry": 0.0, "isotope": "91Zr", "quadrupole_coupling_size_MHz": 4.76, "highest_NQR_line_MHz": 1.43}, "Zr3": {"Vzz_1e21_V_per_m2": 2.98, "asymmetry": 0.0, "isotope": "91Zr", "quadrupole_coupling_size_MHz": 12.7, "highest_NQR_line_MHz": 3.8}, "Zr4": {"Vzz_1e21_V_per_m2": 0.86, "asymmetry": 0.0, "isotope": "91Zr", "quadrupole_coupling_size_MHz": 3.68, "highest_NQR_line_MHz": 1.1}, "Au1": {"Vzz_1e21_V_per_m2": -20.9, "asymmetry": 0.0, "Vzz_axis": "along c", "isotope": "197Au", "quadrupole_coupling_size_MHz": 276, "highest_NQR_line_MHz": 138}, "Au2": {"Vzz_1e21_V_per_m2": -19.1, "asymmetry": 0.0, "Vzz_axis": "along c", "isotope": "197Au", "quadrupole_coupling_size_MHz": 252, "highest_NQR_line_MHz": 126}}}, "ground_state": {"method": "r²SCAN", "program": "dft", "energy_above_hull_meV_per_atom": 78, "magnetic_order": "ferrimagnetic", "kind_of_order_is_decided_in_this_method": false}, "notes_on_the_results": {"notes": ["By Löwdin's projections in the DFT code, Au1's d orbitals hold 9.54 electrons, and dxy + dx²−y² − (dxz + dyz)/2 − dz² is +0.05, with z along the axis of Vzz; Au2's d orbitals hold 9.56 electrons, and dxy + dx²−y² − (dxz + dyz)/2 − dz² is +0.03, with z along the axis of Vzz. These counts move charge from anions to cations, so they compare only between sites with like neighbours, and to about 0.03 electron. A positive imbalance makes Vzz more positive, but uneven p orbitals, which aren't counted, often outweigh it.", "The gradient at Au1 and Au2 is less sure than the known error says. Those of linear gold(I) were 11 to 38% too small, and those of square-planar gold(III) up to 1.9 mm/s off, most of all where the measured one is near zero.", "At Zr1, Zr2, Zr3 and Zr4, a coarser mesh of k-points may change the gradient by up to a quarter, or by 0.04 × 10²¹ V/m² where it is small.", "The remaining notes are on the crystal's structure and ground state.", "DFT often gives a metal weak moments that the real one lacks, so this one's may not be real."]}, "run_times": {"this_property": ["r²SCAN single point with electric field gradients (10 atoms, 1,944 k-points, spin-polarised): 3.3 min on 16 vCPUs (Intel Xeon).", "r²SCAN single point with electric field gradients on a coarser k-mesh as a check (10 atoms, 900 k-points, spin-polarised): 4.3 min on 4 vCPUs (Intel Xeon).", "r²SCAN single point (10 atoms, 484 k-points, spin-polarised): 2.1 min on 16 vCPUs (AMD EPYC).", "Together these used 1.7 vCPU-hours."]}}